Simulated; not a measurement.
{"formula": "Rb5Hf2F13", "space_group": "C2/m", "property": "band gap", "method": {"name": "HSE06, without phonons or spin–orbit coupling, but for the values that name the coupling", "program": "dft"}, "notes": ["The change that spin–orbit coupling makes to the gap is from HSE06 made self-consistent with it.", "Coordinates of k are in the reciprocal axes of the conventional cell."], "structure": {"cell": {"a": 12.953, "b": 6.39, "c": 9.191, "beta": 97.94}, "sites": [["Rb", "2a", 0, 0, 0], ["Rb", "4i", 0.1531, 0, 0.4283], ["Rb", "4i", 0.2781, 0, 0.84], ["Hf", "4i", 0.4275, 0, 0.2688], ["F", "2d", 0, 0.5, 0.5], ["F", "8j", 0.0464, 0.2934, 0.2572], ["F", "8j", 0.1305, 0.3065, 0.9022], ["F", "8j", 0.1666, 0.2954, 0.6392]], "relaxed_in": "r²SCAN", "starting_structure": "a guess, made by putting other elements into another crystal's structure, and relaxing or resizing it with learned potentials"}, "values": {"band_gap_eV": 8.38, "gap_type": "indirect", "valence_top_at": "zone-boundary point k = (1, 0, −0.5)", "conduction_bottom_at": "Γ", "least_direct_gap_eV": 8.42, "least_direct_gap_at": "Γ", "band_gap_with_spin_orbit_eV": 8.38, "least_direct_gap_with_spin_orbit_eV": 8.42}, "ground_state": {"method": "r²SCAN", "program": "dft", "energy_above_hull_meV_per_atom": 2, "band_gap_eV": 7.02, "band_gap_with_spin_orbit_eV": 7.02, "magnetic_order": "none"}, "notes_on_the_results": {"on_the_method": {"known_error": "In our tests on 19 halides to which it gave over 6 eV, HSE06 was 2 eV narrower than the measured gap on average."}}, "run_times": {"this_property": ["HSE06 single point with band energies, 2 runs (20 atoms): 14 s (15 k-points, bands at 1 k-point) and 21 s (18 k-points, bands at 4 k-points) on 16 vCPUs (Intel Xeon).", "HSE06+SOC single point with band energies (20 atoms, 15 k-points, bands at 1 k-point): 40 s on 32 vCPUs (Intel Xeon).", "Together these used 31 vCPU-minutes."]}}